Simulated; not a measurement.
{"formula": "Ca2Fe5B4", "space_group": "Fmmm", "property": "orbital make-up of the electronic states", "method": {"name": "r²SCAN, with Löwdin's projections of the states", "program": "our DFT code", "known_error": "In our tests on 61 crystals, our DFT code and VASP agreed within 0.05 eV on a centre and 1 point on a share nine times in ten, but another choice of orbitals often changes a share by 10 to 60% of itself, and typically moves a centre by 0.1 eV, or by 0.3 for an early metal's d and 0.7 for a metal's p."}, "notes": ["Our DFT code projects the states on free atoms' orbitals, made orthogonal by Löwdin's method, and our own script averages over energy, so counts and shares are approximate.", "A shell's centre is the mean energy of the middle 80% of its filled states, over all its element's atoms, and its marks are the means around their 10% and 90% points. Its count includes its share of the bonds, so a formally empty shell has one too.", "Energies are from the Fermi level, and states are counted down to −12 eV, or −17 for B 2p. A shell may have gaps between its marks, so its centre is a mean and needn't be a level. Weight in a distant band can pull a mark far out, and the centre too.", "Densities of states are of both spins, and are converged to about 5%, except beside narrow peaks and in dips. Those at the Fermi level are averaged over about 0.1 eV, so beside a steep edge they take in its tail.", "The rest of the states lies in shells that aren't named, such as most elements' outer s, or in no orbital, as between the atoms. Most metals' empty p shells aren't projected on, so their neighbours' counts and shares take in part of that weight.", "The empty d shell of Ca is projected on for the shares, and not for the counts.", "The d shell of Ca is wide enough to take in part of the neighbours' states, so its weight at the Fermi level can be too high.", "The remaining notes are on the crystal's structure and ground state.", "r²SCAN puts the magnetic metals Cr, Fe and Co too low in energy beside many of their compounds, so one that has been made can seem unstable, most of all where that element is among its competing phases.", "r²SCAN can give a metal moments that are too large, or that the real one lacks, and can choose the wrong order."], "caution": "The crystal's structure or ground state is in some doubt; see the notes after the results.", "structure": {"cell": {"a": 5.173, "b": 9.545, "c": 10.738}, "sites": [["Ca", "8i", 0, 0, 0.3485], ["Fe", "4a", 0, 0, 0], ["Fe", "8e", 0.25, 0.25, 0], ["Fe", "8f", 0.25, 0.25, 0.25], ["B", "16m", 0, 0.1651, 0.1327]], "relaxed_in": "r²SCAN", "starting_structure": "a calculated one from the Open Quantum Materials Database"}, "values": {"filled_shells": {"Fe 3d": {"electrons_per_atom": 6.8, "centre_eV": -2.39, "lower_mark_eV": -4.6, "upper_mark_eV": -0.7}, "B 2p": {"electrons_per_atom": 2.8, "centre_eV": -3.24, "lower_mark_eV": -5.6, "upper_mark_eV": -1.2}}, "states_at_the_fermi_level_per_eV_per_atom": 0.4, "mean_states_per_eV_per_atom_in_ranges_from_the_fermi_level": {"−1.5 to 0 eV": 0.76, "−0.3 to 0 eV": 0.37, "0 to 0.3 eV": 0.38, "0 to 1.5 eV": 0.49}, "shares_at_the_fermi_level_percent": {"Fe 3d": 73, "B 2p": 12, "Ca 3d": 8, "the rest": 7}, "states_at_the_fermi_level_per_eV_per_atom_of_its_element": {"Ca 3d": 0.17, "Fe 3d": 0.64, "B 2p": 0.13}}, "ground_state": {"method": "r²SCAN", "program": "our DFT code", "energy_above_hull_meV_per_atom": 109, "magnetic_order": "ferrimagnetic", "kind_of_order_is_decided_in_this_method": false}, "notes_on_the_results": {"notes": ["Within 1.5 eV of the Fermi level the density of states, per eV and atom and averaged over about 0.1 eV, is highest (1.18) at −1.20 eV. Within 1.5 eV of the Fermi level it is lowest (0.35) at −0.15 eV.", "The remaining notes are on the crystal's structure and ground state.", "The magnetic order is undecided, since the lowest states are too close to rank with confidence."]}, "run_times": {"this_property": ["Our DFT code, r²SCAN single point with density of states, 2 runs (11 atoms, 9×9×9 k-mesh, 16×16×16 k-mesh for the density of states, spin-polarised): 1.9 to 2.0 min each on 16 vCPUs (Intel Xeon).", "Of these, the runs added for the analysis of the shells (methods run: r²SCAN) used 33 vCPU-minutes.", "Of these, the runs added for the analysis of the Fermi level (methods run: r²SCAN) used 31 vCPU-minutes.", "A calculation may also rest on runs that weren't added for it."]}}